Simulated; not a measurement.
{"formula": "AlH2Cl3", "space_group": "Cmcm", "property": "Bader charges", "method": {"name": "r²SCAN+rVV10, with Bader's analysis of the density", "program": "our DFT code", "known_error": "In our tests on over 100 crystals, our DFT code's and VASP's mean charges of an element differed by 0.01 e in the median, and by about 0.3 e at most, in perchlorates, where our DFT code's match a calculation with all the electrons."}, "notes": ["A Bader charge is not an oxidation state: in a salt it's usually smaller, and in an alloy it also counts how the atoms share the space.", "Our own script averages the atoms' charges, and gives any maximum of the density on a bond between two like atoms of a non-metal or metalloid to those atoms.", "The remaining notes are on the crystal's structure and ground state.", "The gap of a halide in r²SCAN+rVV10 is typically 25 to 35% too narrow, by our tests."], "caution": "The crystal's structure or ground state is in some doubt; see the notes after the results.", "structure": {"cell": {"a": 6.743, "b": 10.934, "c": 6.403}, "sites": [["Al", "4c", 0, 0.0555, 0.25], ["H", "8g", 0.0554, 0.7641, 0.25], ["Cl", "4c", 0, 0.2476, 0.25], ["Cl", "8e", 0.2285, 0, 0]], "relaxed_in": "r²SCAN+rVV10", "starting_structure": "a calculated one from the Alexandria database"}, "values": {"mean_charges_e": {"Al": 2.47, "H": 0.0, "Cl": -0.82}, "mean_basin_volumes_Å3": {"Al": 4.5, "H": 8.8, "Cl": 31.7}}, "ground_state": {"method": "r²SCAN+rVV10", "program": "our DFT code", "energy_above_hull_meV_per_atom": 54, "magnetic_order": "none"}, "notes_on_the_results": {"notes": ["The remaining notes are on the crystal's structure and ground state.", "The crystal's relaxation moved far from the starting structure."]}, "run_times": {"this_property": ["Our DFT code, r²SCAN+rVV10 single point with Bader charges (12 atoms, 180 k-points): 22 s on 4 vCPUs (Intel Xeon)."]}}